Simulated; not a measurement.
{"material": "amorphous Zr₆₈Si₃₂", "nominal_atomic_percent": {"Si": 32.0, "Zr": 68.0}, "how_its_cells_were_made": "The learned potential PET-MAD-S 1.6 cooled 6 melts of about 100 atoms (starting temperature 2500 to 3000 K) at 27 to 33 K/ps, with its pressure corrected to DFT's, to 45% of their starting temperature, and then to 300 K in a few ps. VASP, in r²SCAN at one k-point, without spin, then relaxed each glass's atoms and volume at 0 K. So fast a quench leaves more disorder than a real glass has, and the composition may really crystallise or unmix.", "cell": "Number 5 of 6. One cell's values scatter about the glass's.", "atoms_in_the_cell": {"Si": 32, "Zr": 68}, "structure": {"method": "A learned potential's quench, relaxed in r²SCAN by VASP.", "cubic_cell_side_angstrom": 12.636, "positions_angstrom": {"Si": [[0.86, 0.5, 1.19], [4.85, 6.56, 2.88], [2.16, 5.42, 7.32], [10.73, 8.66, 9.14], [5.47, 3.97, 8.01], [8.39, 6.89, 5.68], [10.36, 10.89, 2.89], [2.73, 5.57, 3.57], [6.99, 0.26, 0.88], [9.86, 4.57, 8.83], [2.25, 3.47, 2.31], [10.33, 8.48, 5.59], [4.85, 3.6, 0.39], [0.14, 5.47, 12.6], [0.78, 2.33, 9.49], [3.53, 6.96, 10.86], [5.23, 1.46, 8.68], [9.81, 2.94, 0.36], [1.85, 10.95, 7.98], [11.55, 12.51, 6.64], [4.08, 10.45, 4.52], [7.6, 2.8, 3.99], [10.21, 11.16, 11.7], [6.73, 8.77, 12.6], [5.64, 9.66, 7.99], [8.9, 6.92, 9.48], [11.63, 2.49, 5.78], [5.11, 11.76, 9.72], [3.66, 2.12, 5.51], [11.7, 4.88, 5.21], [0.0, 12.29, 8.83], [8.35, 7.67, 1.63]], "Zr": [[5.78, 9.21, 2.65], [7.32, 5.7, 7.82], [7.33, 2.87, 1.28], [5.71, 1.44, 11.3], [10.2, 6.44, 3.71], [4.41, 5.16, 5.7], [4.34, 6.69, 8.23], [10.24, 3.18, 3.31], [5.26, 0.29, 3.53], [3.43, 9.57, 9.8], [6.31, 6.04, 0.56], [4.12, 8.38, 0.46], [8.81, 0.92, 11.28], [7.42, 10.59, 10.5], [2.73, 11.06, 2.2], [11.4, 3.48, 10.94], [12.18, 9.07, 3.77], [3.08, 3.03, 8.13], [10.71, 6.62, 7.28], [12.45, 4.25, 7.81], [8.26, 4.61, 11.08], [10.05, 11.45, 8.93], [9.29, 8.43, 11.6], [1.4, 11.01, 5.1], [6.19, 2.12, 6.2], [1.35, 8.09, 12.25], [4.8, 3.6, 3.19], [1.03, 7.57, 8.74], [8.44, 10.55, 1.06], [2.66, 0.31, 9.72], [7.76, 2.65, 8.91], [6.61, 10.96, 5.56], [2.21, 2.67, 11.89], [9.91, 5.51, 0.79], [1.64, 5.09, 10.26], [9.77, 11.05, 5.58], [12.14, 9.73, 7.17], [11.38, 6.43, 10.52], [12.49, 3.02, 1.33], [9.14, 1.2, 5.96], [2.91, 5.55, 0.72], [5.81, 7.9, 5.49], [9.19, 4.12, 6.12], [7.29, 12.35, 8.07], [1.48, 3.67, 4.99], [3.09, 8.94, 6.61], [4.09, 12.17, 6.92], [1.25, 1.11, 6.83], [0.22, 5.82, 2.67], [0.01, 10.08, 10.43], [3.92, 1.11, 1.11], [12.19, 0.49, 11.34], [2.19, 11.38, 12.07], [5.19, 11.14, 12.45], [8.3, 0.12, 3.37], [12.33, 10.72, 0.97], [11.88, 0.38, 3.83], [8.37, 8.98, 7.6], [11.06, 8.14, 1.29], [8.42, 9.09, 3.93], [5.04, 4.62, 10.58], [0.86, 6.91, 5.51], [10.78, 1.81, 8.47], [6.32, 7.62, 10.22], [2.65, 8.26, 3.3], [2.21, 1.05, 3.56], [10.32, 0.47, 1.2], [7.34, 5.62, 3.52]]}}, "density": {"method": "The volume that VASP's r²SCAN gave after the learned potential's quench.", "known_error": "Against 31 measured amorphous metals it was 3% high on average, and its root-mean-square error in a change was 9%.", "g_per_cm3": 5.84}, "resistivity": {"method": "Calculated by the Kubo–Greenwood formula, in r²SCAN without spin, by our plane-wave PAW DFT code, at 500 eV on a shifted 3×3×3 mesh. The formula's delta function is broadened to a half-width of 0.1 eV at 1/e of its height. The conductivity is averaged over the axes. The structure is VASP's relaxed one, with no thermal motion, so the temperature enters only by the Fermi function. Spin–orbit coupling, localisation beyond the cell, and a real sample's impurities, voids and surfaces are left out.", "known_error": "It narrowly missed our bar on 93 measured amorphous metals with under 40% of Mn, Fe and Co. It was about 10% low on average, and the root-mean-square error of the logarithm was 26% (32% among films), against 53% for one constant. By a split made afterwards, the 71 that are based on transition metals give 21% against 28%, with 83% of clearly different pairs in the right order, where our bar is 85%. All ten that measure over 300 µΩ cm came out at 0.4 to 0.7 of that. Only one of the 93 held nitrogen, and none was a boride or phosphide of an early transition metal.", "at_300_k_microohm_cm": 200.0, "at_other_broadenings_microohm_cm": {"0.05 eV": 207.0, "0.2 eV": 194.0, "0.4 eV": 187.0}, "notes_on_the_results": {"cautions": ["The ten checked alloys that were calculated at over 200 µΩ cm came out at 0.5 to 1.4 of their measured values, and mostly too low."]}}, "density_of_states": {"method": "Our sums over the same levels, in r²SCAN without spin, by our plane-wave PAW DFT code, each broadened by exp(−x²/s²) with s = 0.15 eV, and counting both spins.", "known_error": "It wasn't checked against measurements. A measured Sommerfeld coefficient is larger than the bare one, by the electrons' coupling to vibrations and spins.", "at_the_fermi_level_per_ev_and_atom": 0.74}, "run_times": ["r²SCAN ground state and Kubo–Greenwood sums in our DFT code (100 atoms): 214 s on 16 vCPUs (AMD EPYC)."]}